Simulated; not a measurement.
{"formula": "Bi2ZnS4", "space_group": "C2/m", "property": "effective masses", "method": {"name": "r²SCAN without spin–orbit coupling or phonons, as the bare bands' conductivity masses, averaged over each edge's carriers at 300 K", "program": "The DFT code and BoltzTraP2 26.3.1", "known_error": "Without spin–orbit coupling, masses in compounds of Tl, Pb, Bi, Po or At can be far off, and in our tests on two lead chalcogenides were about four times the measured ones or more."}, "notes": ["A carrier's mass is the harmonic mean over directions.", "The distance to the next band is the least at one k-point, among the states within 0.1 eV of the edge.", "Spin–orbit coupling on its heavy atoms can change the masses markedly.", "Coordinates of k are in the reciprocal axes of the conventional cell.", "The remaining notes are on the crystal's structure and ground state.", "Without spin–orbit coupling, the gap in r²SCAN of a compound of Pb, Bi or Po can be far wider than the real one, as it is in PbTe and Bi₂Te₃.", "With spin–orbit coupling a gap in r²SCAN is usually too narrow, so it needn't be nearer the real one than the gap without."], "structure": {"cell": {"a": 12.78, "b": 3.99, "c": 14.508, "beta": 115.72}, "sites": [["Bi", "4i", 0.2229, 0, 0.3714], ["Bi", "4i", 0.3514, 0, 0.136], ["Zn", "2a", 0, 0, 0], ["Zn", "2c", 0, 0, 0.5], ["S", "4i", 0.0097, 0, 0.1622], ["S", "4i", 0.153, 0, 0.6661], ["S", "4i", 0.335, 0, 0.9515], ["S", "4i", 0.3935, 0, 0.5573]], "relaxed_in": "r²SCAN", "starting_structure": "a calculated one from the Open Quantum Materials Database"}, "values": {"electron_mass_mₑ": 0.36, "electron_masses_by_direction_mₑ": {"along b": 0.22, "along c": 0.32, "normal to the bc plane": 1.5}, "electron_density_of_states_mass_mₑ": 0.63, "effective_density_of_conduction_states_at_300_K_per_cm3": 1.3e+19, "conduction_bottom_at": "near k = (0.82, 0, 0)", "distance_to_the_next_conduction_band_eV": 0.1, "hole_mass_mₑ": 0.96, "hole_masses_by_direction_mₑ": {"at 18° from c": 0.75, "along b": 1.1, "at 18° from the normal to the bc plane": 1.2}, "hole_density_of_states_mass_mₑ": 1.7, "effective_density_of_valence_states_at_300_K_per_cm3": 5.4e+19, "valence_top_at": "near k = (0, 0.31, 0)", "distance_to_the_next_valence_band_eV": 0.03}, "ground_state": {"method": "r²SCAN", "program": "dft", "energy_above_hull_meV_per_atom": 68, "magnetic_order": "none"}, "run_times": {"this_property": ["r²SCAN single point with band energies, 5 runs (14 atoms, 36 k-points): from 10 s (bands at 64 k-points) to 22 s (bands at 320 k-points) on 16 vCPUs (AMD EPYC), summing to 82 s.", "r²SCAN single point with band energies (14 atoms, 36 k-points, bands at 2 k-points): 8 s on 4 vCPUs (AMD EPYC).", "BoltzTraP2, band interpolation and Boltzmann transport (14 atoms, 5 bands, 570 irreducible k-points): 8 s on 4 vCPUs (AMD EPYC).", "Together these used 23 vCPU-minutes."]}}